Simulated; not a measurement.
{"what": "One Ar atom of 50 eV hits bare Ru(0001), after adding 15.9 O per nm², along the normal, as an ion from a plasma would", "aimed_at": "a point 0.1 Å from the highest atom, which is O", "series": "Other records change one of the energy, the projectile, the angle, the aim and the surface.", "method": "Born–Oppenheimer dynamics on r²SCAN forces from plane-wave PAW DFT in VASP, at a cutoff of 400 eV, with the PAW files Ru_sv_GW, O_GW_new and Ar_GW, the Γ point, Gaussian smearing of 0.2 eV and no dipole correction. Our script moved the atoms by velocity Verlet, with a varying time step. The slab was relaxed in r²SCAN, to forces of 0.02 eV/Å, and starts at rest, with no thermal or zero-point motion. The Ar arrives as a neutral atom with 50 eV far from the surface, and stands for an ion that has been neutralised on its way in. The atoms at the slab's back are on weak springs, with friction and a mass of at least 16 daltons, so that they take up the shock as a deep solid would. Atoms over 5.3 Å to the side of the first contact have a weaker friction, which takes up what would have spread sideways, unless the projectile has touched them or they're off their sites. Spin-polarised states are tried as atoms come loose, but only for H and for those with two or more unpaired electrons when free, and not always for fast ones, which can be taken out from 1 Å beyond a bond's length. If a trial's state is lower, and the atom or group that gains the moment is loose, that gets the difference back as motion, having been pulled back by too high a state. Otherwise the difference is lost. Whatever comes clear of the slab is taken out of the cell, and its energy is corrected for the rest of its way by calculating it and the slab apart. The run ends 60 fs after the last atom had 1 eV or was on its way out, or at a limit of time or steps. It goes on for up to 510 fs after the hardest collision while a halogen, or a projectile heavier than He, is driven in and most of the energy is potential, since it may then rebound. If a bond has changed, an atom other than H is over 2 Å from its place, or the slab has gained or lost an atom, it's then relaxed with its back held, which is a sudden quench.", "surface": "The slab was cut from the bulk crystal, with 5 atomic layers. The lowest 2 are held at the bulk's places. The modified layer is the lowest of 24,346 structures that a search on learned potentials tried, of which r²SCAN+rVV10 in our DFT code relaxed and ranked the best. It needn't be the form that a plasma leaves. For this impact it was repeated sideways, to 2.33 times the area. The cell is Ru₁₄₀O₂₈, over 176 Å², and 9.8 Å thick. Here only 28 atoms count as its back, and the rest are free.", "known_errors": "This is one trajectory, and no yield or mean. The first collision changes smoothly with the aim and the energy, but what leaves and what damage stays can change wholly with a shift of a few tenths of an Å, as a real surface's vibrations would bring. The surface is undamaged, where one under a plasma is soon disordered. The electrons stay in their ground state, so an ion's neutralisation energy and any heating of the electrons are left out. Along the part of its path that lies no more than 1 Å outside the slab, Lindhard and Scharff's formula puts the projectile's loss to them at 0.9 eV (2% of its energy), which is only a rough guide for so slow an atom. The usual cells' sizes and frictions were tested with the learned potential NEP89 and a ZBL repulsion, on 780 impacts of Ar at 25 to 75 eV on 13 surfaces, against cells of about 800 to 1,500 atoms, which for the amorphous ones were wider but no deeper. The projectile's fate was the same in 97%, and the energy that it kept differed by a mean 0.4% of the impact's. Where either cell lost an atom off its top, both lost as many in about 70%. The counts of broken bonds differed by 28% of their mean. This sort of impact hasn't been checked against measurements.", "doubts": ["Some of these results are doubtful; see the notes after them."], "depths": "Depths count down from the host's top, which is the highest atom of its own elements in the slab at rest, outside any loose molecule, and are negative above that. Bonds are judged by distance.", "first_atoms_near_the_line_of_flight_in_r²SCAN": [{"atom": "O", "depth_Å": -1.2, "off_the_line_by_Å": 0.1, "bonded_to": "3 Ru", "its_shortest_bond_Å": 1.97, "Bader_charge_e": -0.75}, {"atom": "Ru", "depth_Å": 0.0, "off_the_line_by_Å": 1.46, "bonded_to": "9 Ru and 3 O", "its_shortest_bond_Å": 1.97, "Bader_charge_e": 0.74}, {"atom": "Ru", "depth_Å": 0.0, "off_the_line_by_Å": 1.58, "bonded_to": "9 Ru and 3 O", "its_shortest_bond_Å": 1.97, "Bader_charge_e": 0.74}, {"atom": "Ru", "depth_Å": 0.0, "off_the_line_by_Å": 1.63, "bonded_to": "9 Ru and 3 O", "its_shortest_bond_Å": 1.97, "Bader_charge_e": 0.74}], "outcome_in_r²SCAN": "The Ar is reflected, and keeps 8.59 eV (17.2% of its energy). Nothing else leaves within 701 fs. Once relaxed, atoms of the slab that have moved by over 1 Å: 1 Ru and 2 O (the deepest began level with the host's top). The furthest move is 2.78 Å. Bonds between its remaining atoms that are broken: 4 Ru–O and 3 Ru–Ru. New ones: 3 Ru–O (1.96 to 1.97 Å).", "the_trajectory_in_r²SCAN": {"fs": 701, "steps": 326, "the_projectile's_greatest_depth_Å": -1.41, "its_closest_approaches_Å": {"O": 1.18, "Ru": 2.13}, "what_came_clear": [{"what": "Ar", "through": "the top", "clear_after_fs": 97, "kinetic_energy_far_away_eV": 8.59, "degrees_from_the_normal": 20, "turned_by_degrees": 160, "cost_of_the_rest_of_its_way_when_taken_out_eV": 0.02}], "greatest_kinetic_energy_of_one_of_the_slab's_atoms_eV": {"Ru": {"in_the_trajectory": 17.18, "from_a_head-on_collision_of_two_free_atoms": 40.61}, "O": {"in_the_trajectory": 29.25, "from_a_head-on_collision_of_two_free_atoms": 40.84}}, "where_the_energy_is_at_the_end_eV": {"the_motion_of_all_that_left": 8.59, "the_motion_of_all_that_stayed": 7.66, "potential_energy": 11.88, "taken_up_by_friction": 21.78, "lost_by_the_total's_error": 0.09}, "some_steps": {"columns": ["fs", "the projectile's depth, Å", "its kinetic energy, eV", "its nearest atom, Å", "the slab's kinetic energy, eV", "the potential energy, eV"], "rows": [[0.8, -4.52, 50.01, "O 3.32", 0.0, -0.02], [5.0, -3.87, 49.88, "O 2.67", 0.0, 0.1], [9.2, -3.22, 48.35, "O 2.04", 0.03, 1.57], [13.4, -2.6, 40.44, "O 1.48", 0.74, 8.76], [18.0, -2.04, 20.31, "O 1.18", 8.53, 21.16], [19.0, -1.94, 15.33, "O 1.20", 12.66, 21.95], [42.9, -1.46, 1.1, "O 1.64", 30.5, 18.46], [57.0, -2.05, 7.21, "O 2.10", 16.38, 26.46], [66.8, -2.6, 8.25, "O 2.59", 16.53, 25.23], [77.0, -3.21, 8.53, "O 2.84", 14.88, 26.53], [87.1, -3.82, 8.6, "O 3.22", 12.02, 29.14], [97.2, -4.43, 8.61, "O 3.73", 11.61, 29.29], [137.3, null, null, null, 12.67, 25.87], [678.0, null, null, null, 7.34, 12.64]]}}, "the_hardest_collision": {"about": "The step with the greatest force on the projectile, before anything had left. Its potential energy counts from the slab at rest and the projectile far away, and is a single point in each method on r²SCAN's structures. ", "fs": 18.0, "depth_Å": -2.04, "nearest_atom": "O", "distance_Å": 1.18, "r²SCAN_force_eV_per_Å": 56.2, "the_projectile's_kinetic_energy_eV": 20.31, "potential_energy_eV": {"r²SCAN": 21.16, "r²SCAN+rVV10": 20.93, "PBEsol": 20.61, "RPBE": 22.28}, "the_methods'_spread": "1.67 eV, which is 3% of the impact's energy"}, "afterwards": {"about": "The slab was relaxed in r²SCAN to forces of 0.05 eV/Å, which can leave a few tenths of an eV of strain. The lasting energy is that of this slab, and of each atom or group that was taken out, relaxed and at rest, over the untouched slab's and the free projectile's. The other methods' are single points on r²SCAN's structures. One k-point couples the damage to its periodic images, so each method's value includes +0.27 eV, by which a shifted 2×2 mesh changes r²SCAN's on the same structures.", "lasting_energy_eV (negative is downhill)": {"r²SCAN": 2.46, "r²SCAN+rVV10": 2.55, "PBEsol": 2.57, "RPBE": 1.97}, "methods_on_its_sign": "they agree", "starting_places_with_no_like_atom_within_1_Å": "1 Ru and 2 O", "the_furthest_moves_of_over_1_Å": ["O from -0.09 -0.03 1.20 to -0.86 -1.39 -1.11", "O from -2.43 -1.38 1.20 to -1.30 -0.69 2.76", "Ru from -0.87 -1.38 0.00 to -1.06 -1.02 1.15"]}, "starting_structure": {"about": "36 atoms at and beneath the first contact, relaxed in r²SCAN. All places are in Cartesian Å, with x and y from the aim, and z from the host's top. The line of flight crosses x = y = 0 at z = 1.19.", "cell": [[14.014, -2.697, 0.0], [-4.671, 13.485, 0.0], [0.0, 0.0, 23.8]], "atoms": ["O -0.09 -0.03 1.20", "O 2.24 1.32 1.20", "O 2.24 -1.38 1.20", "O -0.09 2.66 1.20", "O -0.09 -2.73 1.20", "O -2.43 1.32 1.20", "O -2.43 -1.38 1.20", "O 4.58 -0.03 1.20", "O 2.24 4.01 1.20", "O 2.24 -4.08 1.20", "O -2.43 4.01 1.20", "O -2.43 -4.08 1.20", "O -4.77 -0.03 1.20", "Ru 1.46 -0.03 0.00", "Ru -0.87 1.31 0.00", "Ru -0.87 -1.38 0.00", "Ru 1.46 2.66 0.00", "Ru 1.46 -2.73 0.00", "Ru -3.21 -0.03 0.00", "Ru 3.80 1.31 0.00", "Ru 3.80 -1.38 0.00", "Ru -0.87 4.01 0.00", "Ru -3.21 2.66 0.00", "Ru -0.87 -4.08 0.00", "Ru -3.21 -2.73 0.00", "Ru -0.09 -0.03 -2.21", "Ru 2.24 1.31 -2.21", "Ru 2.24 -1.38 -2.21", "Ru -0.09 2.66 -2.21", "Ru -0.09 -2.73 -2.21", "Ru -2.43 1.31 -2.21", "Ru -2.43 -1.38 -2.21", "Ru 4.58 -0.03 -2.21", "Ru 1.47 -0.04 -4.37", "Ru -0.87 1.31 -4.37", "Ru -0.87 -1.38 -4.37"]}, "notes_on_the_results": {"doubts": ["The run reached its limit of time at 701 fs, so more might yet have happened."]}, "run_times": ["r²SCAN relaxation in VASP (168 atoms): 18,063 s on 60 vCPUs (Intel Xeon).", "single points of a free atom or molecule in VASP, in several spin states (r²SCAN) (1 atoms): 32 s on 16 vCPUs (AMD EPYC).", "a leg of a r²SCAN trajectory in VASP, 8 runs (169 atoms): 11,773 to 18,200 s each on 60 vCPUs (Intel Xeon).", "single points in VASP (r²SCAN, r²SCAN+rVV10, PBEsol, RPBE), 3 runs (168 to 169 atoms): 2,606 to 8,080 s each on 60 vCPUs (AMD EPYC, Intel Xeon).", "single points of a free atom or molecule in VASP, in several spin states (r²SCAN, r²SCAN+rVV10, PBEsol, RPBE) (1 atoms): 54 s on 16 vCPUs (AMD EPYC).", "r²SCAN relaxation in VASP, after an impact (168 atoms): 13,053 s on 60 vCPUs (Intel Xeon).", "single point in VASP (r²SCAN), 2 runs (168 atoms): 4,264 to 5,789 s each on 60 vCPUs (AMD EPYC, Intel Xeon).", "r²SCAN single point in VASP, with Bader's charges by critic2 (168 atoms): 4,195 s on 60 vCPUs (Intel Xeon)."]}